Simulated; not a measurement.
{"formula": "CaAlH5", "space_group": "P2_1/c", "property": "band gap under pressure", "method": {"name": "r²SCAN, from cells of slightly less and more volume with the shape and atoms relaxed, at 0 K", "program": "dft", "known_error": "In our tests of r²SCAN on nine mostly stiff crystals without moments, the gap's dE/d ln V was on average 1.0 eV from the measured one and its dE/dP 7 meV per GPa, though a soft crystal's error per GPa can be many times that."}, "notes": ["The remaining notes are on the crystal's structure and ground state.", "The gap in r²SCAN is typically 20 to 30% too narrow, by our tests."], "caution": "Some of these results are doubtful; see the notes after them.", "structure": {"cell": {"a": 8.309, "b": 6.901, "c": 12.346, "beta": 128.4}, "sites": [["Ca", "4e", 0.1595, 0.2296, 0.3497], ["Ca", "4e", 0.2815, 0.7693, 0.0433], ["Al", "4e", 0.2863, 0.2196, 0.6579], ["Al", "4e", 0.3059, 0.6921, 0.3106], ["H", "4e", 0.0612, 0.2137, 0.6308], ["H", "4e", 0.111, 0.7115, 0.1395], ["H", "4e", 0.1503, 0.5639, 0.3359], ["H", "4e", 0.1957, 0.6135, 0.8373], ["H", "4e", 0.2356, 0.057, 0.5381], ["H", "4e", 0.2281, 0.0979, 0.0461], ["H", "4e", 0.3842, 0.0296, 0.7875], ["H", "4e", 0.389, 0.1444, 0.3027], ["H", "4e", 0.4531, 0.6965, 0.7759], ["H", "4e", 0.4961, 0.6951, 0.4826]], "relaxed_in": "r²SCAN", "starting_structure": "a measured one from the Crystallography Open Database"}, "values": {"gap_slope_with_pressure_meV_per_GPa": -35.0, "gap_slope_with_log_volume_eV": 1.62, "least_direct_gap_slope_with_log_volume_eV": 0.29, "hydrostatic_bulk_modulus_GPa": 46.2}, "ground_state": {"method": "r²SCAN", "program": "dft", "energy_above_hull_meV_per_atom": 0, "band_gap_eV": 2.99, "magnetic_order": "none"}, "notes_on_the_results": {"notes": ["With 2% less and more volume (steps of 0.02 in ln V), and the shape and atoms relaxed, the pressure changes by +0.96 and −0.89 GPa, which is a bulk modulus of 46.2 GPa. Each 1% of volume changes a by 0.27%, b by 0.43% and c by 0.22%, and the angles too.", "The r²SCAN gap changes by −33 meV when squeezed and by +32 meV when stretched, so dE/d ln V is 1.62 eV and dE/dP is −35.0 meV per GPa.", "The least direct gap changes by −6 meV when squeezed and by +5 meV when stretched, so its dE/d ln V is 0.29 eV and its dE/dP is −6.3 meV per GPa.", "A slope of under 1 eV in the volume is within the method's error, so even its sign is unsure."]}, "run_times": {"this_property": ["r²SCAN relaxation in a fixed cell, 7 runs (56 atoms, 72 k-points): from 19 s (1 step) to 42 s (4 steps) on 16 vCPUs (AMD EPYC), summing to 3.4 min.", "r²SCAN single point with band energies, 3 runs (56 atoms, 24 k-points, bands at 40 k-points): 16 to 22 s each on 16 vCPUs (AMD EPYC), summing to 56 s.", "Together these used 69 vCPU-minutes."]}}